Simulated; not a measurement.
{"material": "amorphous SiO₂/largely crystalline HfO₂ with an oxide layer of 75% Ta and 25% V", "family": "dipole layers between amorphous silica and largely crystalline hafnia", "design": {"dopant": "Ta", "codopant": "V", "share": 25}, "added_cations_1e14_per_cm2": {"Ta": 5.44, "V": 1.81}, "method": "Learned potentials made this structure. NEP89 quenched the two films, and PET-MAD relaxed them, and then, with every mass set to 25 u, melted the middle of the stack at 5000 K, held it at 3200 K for 4.5 ps, cooled it to 1400 K in 9 ps and then to 100 K, and relaxed it. r²SCAN at 500 eV (PAW, Γ point, dipole correction) then relaxed it for up to 12 steps, towards 0.12 eV/Å. Atoms tagged 0 stayed where the potentials put them, and those tagged 2 moved as one body. The undoped stacks' and crystalline oxides' values were calculated beforehand in the DFT code, with the same PAW files. A threshold shift is the vacuum step of a blank, which is the same stack with a layer of HfO₂, less this stack's.", "check_against_measurements": "This method missed its check: for six elements, differences between mean shifts were 0.32 V off, where 0.25 was allowed and predicting no change gives 0.44. That supports a large change's direction, and not its size. The other quantities are unchecked. No measured shift was compared for V.", "limits": "There is no silicon channel, gate metal or fixed charge, and the layer was put at the interface by hand. The potentials have no explicit long-range electrostatics. PET-MAD's energies favour large dipoles more than r²SCAN's do, so it probably exaggerates differences between layers. The slab's free faces can set its gap. The melt's height is fixed by an assumed volume for each oxide, which the added thickness mostly repeats.", "note": "This is one small glass. Its step scatters from glass to glass by 0.6 to 1.2 V, depending on the layer, so only the mean of many is a prediction. A state's shares are as the DFT code divides it among the atoms, and another division would give other shares.", "zero_of_the_shifts": "The blank only adds HfO₂ to HfO₂, which should shift nothing, yet its vacuum step lies 0.26 ± 0.05 V from that of the stack with no layer, for an unknown cause. So the zero of these shifts is unsure by about that much, and those from the blank were mostly more negative than the measured ones. This layer's mean shift is negative from the blank and positive from the stack with no layer, so the calculation doesn't show which way it moves a threshold.", "threshold_shift_of_all_cells_V": {"mean": -0.199, "standard_error": 0.051, "cells": 126, "mean_from_the_stack_with_no_layer": 0.058}, "r2SCAN": {"vacuum_step_hafnia_less_silica_eV": -0.581, "slab_gap_eV": 2.211, "highest_filled_state_shares": {"Si": 0.0, "O": 0.95, "Hf": 0.05, "Ta": 0.0, "V": 0.0}, "lowest_empty_state_shares": {"Si": 0.0, "O": 0.25, "Hf": 0.02, "Ta": 0.01, "V": 0.72}, "threshold_shift_V": -0.893, "largest_force_left_eV_per_angstrom": 1.456, "dopants": {"Ta": {"effective_coordination_number": 4.5, "oxygen_bond_angstrom": 1.906, "share_of_its_oxygens_on_Si": 0.36, "share_of_its_oxygens_on_Hf": 0.4}, "V": {"effective_coordination_number": 3.83, "oxygen_bond_angstrom": 1.707, "share_of_its_oxygens_on_Si": 0.14, "share_of_its_oxygens_on_Hf": 0.43}}, "Si_O_Si_bridges": 43, "oxygens_on_one_Si": 10, "O_O_bonds": 0}, "structure_from_the_learned_potentials": {"cell_angstrom": [10.5, 10.5, 30.0], "elements": "Si Si O O O O O Si O O Si O O O Si O O O Si O O Si Si O O O O Si O O O O Si O Si O Si O Si O O O O O Si O Si Si Si O O Si Si O O O O O O Si O O O O O Si O Si Si O Si O O O O Hf O Hf Hf Hf O O O O O O Hf Hf Hf O O O Hf Hf Hf O O O O O Hf O O O O Hf Hf O O Hf O Hf O O O Hf Hf O O O Hf Hf O O Hf O Hf Hf O Hf O Hf O O O O O O O O O O O O Ta Ta O O O O Ta O V O Ta O Ta O O O O V O Ta O O O O O O O O", "tags": "0001110101000000110010010001101100011110110111111000000001011011000101102221221221121121121221121121222211112222121212121211112221221111111122221111111111111111111111111111", "positions_angstrom": [[7.484, 8.54, 6.327], [7.099, 0.85, 6.315], [1.597, 6.34, 5.984], [6.001, 3.765, 15.162], [4.218, 1.915, 10.043], [7.826, 8.342, 10.929], [4.735, 9.194, 8.993], [3.114, 9.647, 11.742], [6.748, 2.186, 5.449], [8.255, 0.27, 11.821], [2.865, 2.581, 6.452], [6.34, 3.605, 7.559], [8.898, 7.745, 6.373], [1.711, 3.65, 6.015], [1.023, 4.974, 6.626], [5.766, 0.5, 7.215], [3.448, 5.821, 12.151], [6.805, 4.504, 12.562], [5.43, 6.338, 6.09], [4.28, 2.982, 5.812], [8.44, 2.943, 10.946], [6.027, 9.98, 8.465], [9.657, 0.68, 8.145], [0.281, 2.207, 11.614], [5.428, 6.012, 7.705], [2.886, 7.628, 7.941], [1.308, 4.886, 8.228], [2.832, 5.174, 10.791], [10.132, 4.492, 9.959], [9.919, 5.189, 6.434], [6.42, 0.371, 9.778], [3.251, 8.465, 12.836], [6.574, 5.019, 8.342], [10.076, 2.051, 8.94], [5.82, 3.424, 6.018], [2.276, 3.596, 10.714], [5.349, 1.082, 10.806], [3.961, 4.733, 9.643], [3.203, 6.933, 13.33], [6.456, 7.503, 5.661], [4.544, 10.456, 11.666], [8.062, 5.342, 14.686], [7.07, 8.876, 7.875], [4.23, 6.815, 14.572], [6.997, 3.619, 11.199], [6.631, 4.571, 9.921], [7.156, 4.104, 14.115], [1.053, 1.331, 12.784], [8.834, 9.647, 10.772], [3.097, 2.569, 8.051], [2.08, 8.963, 5.855], [1.762, 10.338, 6.686], [2.645, 7.499, 6.337], [8.332, 1.097, 7.335], [2.472, 10.2, 8.129], [7.482, 9.965, 5.515], [10.321, 6.966, 8.385], [2.673, 8.872, 10.386], [4.007, 6.961, 5.647], [0.495, 5.716, 9.331], [2.073, 1.914, 13.924], [2.395, 1.121, 5.931], [9.285, 10.102, 9.307], [1.626, 6.201, 10.387], [0.201, 0.15, 7.015], [9.241, 6.435, 7.264], [7.943, 5.784, 7.955], [9.95, 2.923, 10.356], [3.154, 8.936, 8.863], [1.915, 0.171, 12.073], [3.375, 3.169, 9.524], [5.884, 4.93, 5.363], [5.596, 4.169, 22.621], [5.598, 7.67, 22.614], [8.123, 0.676, 22.815], [0.461, 7.906, 20.418], [8.12, 7.674, 22.812], [4.339, 0.669, 24.198], [5.448, 0.642, 20.378], [9.589, 4.172, 24.21], [2.869, 7.666, 22.805], [6.653, 7.643, 19.0], [6.64, 5.89, 20.962], [0.348, 0.682, 22.617], [1.174, 2.21, 16.668], [4.048, 5.974, 20.601], [4.34, 4.167, 24.204], [7.996, 2.584, 19.187], [3.303, 9.558, 18.306], [5.629, 2.421, 24.578], [3.721, 2.975, 16.504], [0.345, 4.17, 22.627], [9.589, 7.673, 24.199], [7.824, 5.947, 19.25], [0.33, 3.97, 20.494], [3.19, 2.415, 24.633], [1.575, 9.415, 21.108], [1.143, 4.383, 18.566], [0.381, 9.424, 24.561], [7.342, 0.699, 19.464], [1.757, 9.42, 23.094], [0.347, 7.668, 22.616], [2.873, 0.672, 22.808], [3.19, 9.417, 24.619], [4.112, 4.362, 18.624], [0.776, 0.683, 20.386], [5.234, 4.093, 20.477], [2.075, 0.414, 19.0], [8.439, 5.928, 24.632], [9.592, 0.673, 24.202], [5.6, 0.68, 22.619], [1.753, 2.42, 23.107], [10.397, 7.242, 15.986], [5.628, 9.42, 24.566], [1.59, 2.499, 21.031], [7.005, 5.922, 23.103], [6.162, 0.201, 16.642], [8.12, 4.173, 22.824], [6.6, 4.177, 18.828], [3.19, 5.922, 24.63], [5.299, 7.658, 20.487], [7.008, 9.424, 23.102], [1.309, 5.868, 20.742], [2.564, 6.385, 16.657], [8.016, 9.242, 19.284], [4.408, 2.307, 20.502], [4.338, 7.667, 24.193], [1.753, 5.917, 23.106], [8.442, 9.423, 24.63], [2.77, 5.945, 19.008], [0.379, 5.924, 24.578], [7.005, 2.423, 23.109], [4.246, 9.384, 20.26], [7.677, 9.628, 17.374], [6.75, 9.294, 20.977], [4.92, 0.358, 18.343], [6.609, 7.599, 15.74], [4.711, 0.899, 15.241], [9.903, 9.723, 19.834], [10.296, 0.755, 13.719], [8.441, 2.422, 24.637], [5.629, 5.921, 24.57], [0.381, 2.419, 24.581], [2.869, 4.168, 22.821], [8.31, 6.893, 15.666], [4.791, 7.214, 16.373], [9.606, 5.95, 12.055], [9.292, 3.156, 17.454], [6.551, 2.188, 17.329], [5.592, 5.596, 16.882], [2.988, 1.435, 15.595], [8.462, 6.139, 17.351], [0.378, 3.548, 17.148], [2.531, 10.403, 16.486], [9.028, 7.574, 12.279], [1.761, 7.799, 18.927], [5.354, 3.718, 17.091], [9.866, 2.123, 19.875], [9.113, 7.36, 19.846], [8.749, 7.997, 14.076], [6.13, 2.264, 11.597], [1.206, 6.265, 15.618], [0.563, 4.666, 15.741], [8.45, 1.022, 13.556], [1.719, 6.624, 13.984], [4.147, 7.382, 18.336], [10.14, 8.941, 11.539], [8.173, 2.824, 13.92], [8.971, 4.454, 19.973], [7.458, 0.249, 14.835], [6.888, 2.662, 20.939], [4.753, 9.084, 16.594]]}, "structure_after_r2SCAN": {"cell_angstrom": [10.5, 10.5, 30.0], "elements": "Si Si O O O O O Si O O Si O O O Si O O O Si O O Si Si O O O O Si O O O O Si O Si O Si O Si O O O O O Si O Si Si Si O O Si Si O O O O O O Si O O O O O Si O Si Si O Si O O O O Hf O Hf Hf Hf O O O O O O Hf Hf Hf O O O Hf Hf Hf O O O O O Hf O O O O Hf Hf O O Hf O Hf O O O Hf Hf O O O Hf Hf O O Hf O Hf Hf O Hf O Hf O O O O O O O O O O O O Ta Ta O O O O Ta O V O Ta O Ta O O O O V O Ta O O O O O O O O", "tags": "0001110101000000110010010001101100011110110111111000000001011011000101102221221221121121121221121121222211112222121212121211112221221111111122221111111111111111111111111111", "positions_angstrom": [[7.484, 8.54, 6.327], [7.099, 0.85, 6.315], [1.597, 6.34, 5.984], [6.203, 4.107, 14.95], [4.488, 2.142, 9.968], [7.99, 8.308, 10.977], [4.735, 9.194, 8.993], [3.11, 9.722, 11.688], [6.748, 2.186, 5.449], [8.444, 0.31, 11.713], [2.865, 2.581, 6.452], [6.34, 3.605, 7.559], [8.898, 7.745, 6.373], [1.711, 3.65, 6.015], [1.023, 4.974, 6.626], [5.766, 0.5, 7.215], [3.493, 5.929, 12.009], [6.933, 4.679, 12.414], [5.43, 6.338, 6.09], [4.28, 2.982, 5.812], [8.48, 2.936, 10.939], [6.027, 9.98, 8.465], [9.657, 0.68, 8.145], [0.361, 2.332, 11.519], [5.428, 6.012, 7.705], [2.886, 7.628, 7.941], [1.308, 4.886, 8.228], [2.867, 5.244, 10.692], [10.079, 4.535, 9.901], [9.919, 5.189, 6.434], [6.448, 0.365, 9.776], [3.335, 8.588, 12.801], [6.574, 5.019, 8.342], [10.076, 2.051, 8.94], [5.82, 3.424, 6.018], [2.384, 3.639, 10.679], [5.437, 1.156, 10.798], [3.963, 4.84, 9.505], [3.184, 7.022, 13.18], [6.456, 7.503, 5.661], [4.489, 10.602, 11.585], [8.233, 5.793, 14.377], [7.07, 8.876, 7.875], [4.173, 6.751, 14.397], [7.052, 3.653, 11.182], [6.626, 4.53, 9.887], [7.418, 4.456, 13.958], [1.121, 1.444, 12.665], [8.975, 9.619, 10.749], [3.097, 2.569, 8.051], [2.08, 8.963, 5.855], [1.762, 10.338, 6.686], [2.645, 7.499, 6.337], [8.332, 1.097, 7.335], [2.472, 10.2, 8.129], [7.482, 9.965, 5.515], [10.321, 6.966, 8.385], [2.686, 8.868, 10.378], [4.007, 6.961, 5.647], [0.488, 5.739, 9.312], [2.274, 2.031, 13.651], [2.395, 1.121, 5.931], [9.327, 10.047, 9.246], [1.638, 6.236, 10.32], [0.201, 0.15, 7.015], [9.241, 6.435, 7.264], [7.943, 5.784, 7.955], [9.972, 2.971, 10.299], [3.154, 8.936, 8.863], [1.857, 0.198, 11.953], [3.462, 3.251, 9.465], [5.884, 4.93, 5.363], [5.542, 4.179, 22.183], [5.544, 7.68, 22.176], [8.069, 0.686, 22.377], [0.406, 7.916, 20.009], [8.066, 7.684, 22.374], [4.285, 0.68, 23.76], [5.482, 0.722, 19.956], [9.535, 4.182, 23.772], [2.815, 7.676, 22.367], [6.603, 7.676, 18.594], [6.581, 5.91, 20.536], [0.294, 0.692, 22.179], [1.269, 2.286, 16.266], [3.991, 5.993, 20.256], [4.286, 4.178, 23.766], [8.0, 2.58, 18.699], [3.288, 9.624, 17.99], [5.575, 2.432, 24.14], [3.834, 3.09, 16.096], [0.291, 4.18, 22.189], [9.535, 7.683, 23.761], [7.763, 5.958, 18.847], [0.271, 3.974, 20.074], [3.136, 2.426, 24.195], [1.54, 9.421, 20.666], [1.105, 4.406, 18.165], [0.327, 9.434, 24.123], [7.312, 0.632, 18.711], [1.703, 9.43, 22.656], [0.293, 7.678, 22.179], [2.819, 0.683, 22.37], [3.136, 9.428, 24.181], [4.093, 4.425, 18.254], [0.731, 0.689, 19.968], [5.153, 4.127, 20.067], [2.028, 0.479, 18.58], [8.385, 5.938, 24.194], [9.538, 0.684, 23.764], [5.546, 0.69, 22.181], [1.699, 2.43, 22.669], [10.586, 7.366, 15.981], [5.575, 9.431, 24.128], [1.531, 2.51, 20.596], [6.951, 5.932, 22.666], [6.22, 0.228, 16.378], [8.067, 4.183, 22.386], [6.584, 4.163, 18.473], [3.137, 5.933, 24.192], [5.229, 7.69, 20.064], [6.954, 9.434, 22.664], [1.251, 5.868, 20.336], [2.656, 6.339, 16.411], [8.019, 9.195, 18.845], [4.37, 2.344, 20.126], [4.284, 7.677, 23.756], [1.699, 5.927, 22.668], [8.388, 9.433, 24.192], [2.709, 5.966, 18.661], [0.326, 5.934, 24.14], [6.951, 2.434, 22.671], [4.247, 9.464, 19.883], [7.811, 9.292, 16.792], [6.766, 9.373, 20.525], [4.856, 0.504, 17.96], [6.454, 7.649, 15.186], [4.845, 0.919, 15.007], [9.875, 9.711, 19.4], [10.377, 1.0, 13.66], [8.387, 2.432, 24.2], [5.575, 5.931, 24.132], [0.327, 2.43, 24.143], [2.816, 4.179, 22.383], [8.26, 7.373, 15.514], [4.762, 7.241, 16.144], [9.949, 6.002, 12.021], [9.296, 3.168, 17.009], [6.58, 2.275, 16.909], [5.706, 5.774, 16.78], [3.096, 1.491, 15.322], [8.472, 6.301, 17.01], [0.393, 3.589, 16.731], [2.6, 10.429, 16.119], [9.245, 7.574, 12.295], [1.689, 7.79, 18.522], [5.431, 3.844, 16.744], [9.827, 2.111, 19.433], [9.035, 7.359, 19.512], [9.161, 8.32, 14.054], [6.273, 2.252, 11.685], [1.232, 6.353, 15.417], [0.536, 4.754, 15.389], [8.547, 1.286, 13.365], [1.657, 6.827, 13.771], [4.097, 7.469, 18.11], [10.309, 8.91, 11.447], [8.357, 3.119, 13.804], [8.913, 4.44, 19.544], [7.55, 0.506, 14.609], [6.871, 2.494, 20.46], [4.83, 9.116, 16.385]]}, "run_times": ["melt and quench of 2 cells with the learned potential PET-MAD, 64 runs (172 atoms): 2,149 to 5,078 s each on 4 vCPUs (AMD EPYC, Intel Xeon).", "r²SCAN relaxation, 128 runs (172 atoms): 144 to 738 s each on 16 vCPUs (AMD EPYC, Intel Xeon).", "HSE06 single point, 4 runs (172 atoms): 580 to 1,245 s each on 16 vCPUs (AMD EPYC, Intel Xeon)."]}